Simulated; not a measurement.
{"formula": "Zr4SnGeC2", "space_group": "P-6m2", "property": "plasma frequency and Fermi velocity", "method": {"name": "r²SCAN", "program": "The DFT code and BoltzTraP2 26.3.1", "known_error": "In our tests on 28 metals, its plasma frequencies missed the measured ones by 13% in the median and were mostly too high, most of all in the magnets Fe and FeSn, at 1.7 and 2.6 times the measured."}, "notes": ["BoltzTraP2 interpolated the bands from 1897 irreducible k-points. The sums over the Fermi surface are at 300 K, without spin–orbit coupling. The plasma frequency is Drude's, unscreened. All electrons are taken to have one mean free path λ, which isn't calculated. Correlations that make electrons heavier are left out."], "values": {"plasma_frequency_eV": 4.04, "rms_fermi_velocity_1e5_m_per_s": 5.78, "resistivity_times_mean_free_path_1e-16_ohm_m2": 19.0, "lowest_plasma_frequency_eV": 1.85, "highest_plasma_frequency_eV": 4.78, "resistivity_times_mean_free_path_along_best_axis_1e-16_ohm_m2": 14.0, "resistivity_times_mean_free_path_along_worst_axis_1e-16_ohm_m2": 67.0}, "structure": {"cell": {"a": 3.362, "c": 14.15}, "sites": [["Zr", "2g", 0, 0, 0.3492], ["Zr", "2h", "1/3", "2/3", 0.1711], ["Sn", "1a", 0, 0, 0], ["Ge", "1d", "1/3", "2/3", 0.5], ["C", "2i", "2/3", "1/3", 0.2599]], "relaxed_in": "r²SCAN", "starting_structure": "a calculated one from the Open Quantum Materials Database"}, "ground_state": {"method": "r²SCAN", "program": "dft", "energy_above_hull_meV_per_atom": 41, "magnetic_order": "none"}, "notes_on_the_results": {"notes": ["The plasma frequency is 4.78 eV in the ab plane and 1.85 along c, with a root mean square of 4.04. On their own k-mesh, these sums have 0.32 states per eV and atom at the Fermi level.", "The resistivity times λ is 14.0 × 10⁻¹⁶ Ω m² in the ab plane and 67.0 along c, with a harmonic mean of 19.0."]}, "run_times": {"this_property": ["r²SCAN single point with band energies, 2 runs (8 atoms, 432 k-points): 17 s (bands at 72 k-points) and 27 s (bands at 126 k-points) on 4 vCPUs (AMD EPYC).", "r²SCAN single point with band energies, 7 runs (8 atoms, 432 k-points): from 11 s (bands at 300 k-points) to 33 s (bands at 1,897 k-points) on 16 vCPUs (AMD EPYC), summing to 2.1 min.", "BoltzTraP2, band interpolation and Boltzmann transport, 5 runs (8 atoms, 7 bands): from 6 s (72 irreducible k-points) to 28 s (1,897 irreducible k-points) on 4 vCPUs (AMD EPYC), summing to 58 s.", "Together these used 40 vCPU-minutes."]}}